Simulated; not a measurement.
{"formula": "K5PaO5", "space_group": "C2/m", "property": "band gap", "method": {"name": "HSE06, without phonons or spin–orbit coupling, but for the values that name the coupling", "program": "dft", "known_error": "In our three tests on gaps that end in an empty f level, HSE06 without spin–orbit coupling lay 0 to 1.1 eV above the measured optical gap."}, "notes": ["The change that spin–orbit coupling makes to the gap is from HSE06 made self-consistent with it.", "Coordinates of k are in the reciprocal axes of the conventional cell.", "The remaining notes are on the crystal's structure and ground state.", "Few compounds of Pa have been made, so a missing competing phase is likelier than usual."], "structure": {"cell": {"a": 12.386, "b": 4.984, "c": 7.322, "beta": 109.4}, "sites": [["K", "2a", 0, 0, 0], ["K", "4i", 0.3022, 0, 0.1842], ["K", "4i", 0.3232, 0, 0.6537], ["Pa", "2c", 0, 0, 0.5], ["O", "2d", 0, 0.5, 0.5], ["O", "4i", 0.1265, 0, 0.361], ["O", "4i", 0.133, 0, 0.7802]], "relaxed_in": "r²SCAN", "starting_structure": "a calculated one from the Alexandria database"}, "values": {"band_gap_eV": 3.57, "gap_type": "indirect", "valence_top_at": "zone-boundary point k = (1, 0, 0)", "conduction_bottom_at": "Γ", "least_direct_gap_eV": 3.61, "least_direct_gap_at": "Γ", "band_gap_with_spin_orbit_eV": 3.31, "gap_type_with_spin_orbit": "indirect, but nearly direct", "least_direct_gap_with_spin_orbit_eV": 3.33}, "ground_state": {"method": "r²SCAN", "program": "dft", "energy_above_hull_meV_per_atom": 0, "band_gap_eV": 2.59, "band_gap_with_spin_orbit_eV": 2.35, "magnetic_order": "none"}, "run_times": {"this_property": ["HSE06 single point with band energies, 2 runs (11 atoms): 44 s (30 k-points, bands at 1 k-point) and 87 s (48 k-points, bands at 3 k-points) on 16 vCPUs (Intel Xeon).", "HSE06+SOC single point with band energies (11 atoms, 30 k-points, bands at 1 k-point): 2.5 min on 16 vCPUs (AMD EPYC).", "Together these used 76 vCPU-minutes."]}}